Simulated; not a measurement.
{"material": "amorphous SiO₂/largely crystalline HfO₂ with an oxide layer of 75% La and 25% Al", "family": "dipole layers between amorphous silica and largely crystalline hafnia", "design": {"dopant": "La", "codopant": "Al", "share": 25}, "added_cations_1e14_per_cm2": {"Al": 1.81, "La": 5.44}, "method": "Learned potentials made this structure. NEP89 quenched the two films, and PET-MAD relaxed them, and then, with every mass set to 25 u, melted the middle of the stack at 5000 K, held it at 3200 K for 4.5 ps, cooled it to 1400 K in 9 ps and then to 100 K, and relaxed it. r²SCAN at 500 eV (PAW, Γ point, dipole correction) then relaxed it for up to 12 steps, towards 0.12 eV/Å. Atoms tagged 0 stayed where the potentials put them, and those tagged 2 moved as one body. The undoped stacks' and crystalline oxides' values were calculated beforehand in the DFT code, with the same PAW files. A threshold shift is the vacuum step of a blank, which is the same stack with a layer of HfO₂, less this stack's.", "check_against_measurements": "This method missed its check: for six elements, differences between mean shifts were 0.32 V off, where 0.25 was allowed and predicting no change gives 0.44. That supports a large change's direction, and not its size. The other quantities are unchecked. Measured with Al alone, in other stacks: +40 mV for each 10¹⁴/cm² (Suarez-Segovia et al., IEEE Electron Device Letters), and +0.12 V for 0.56 nm of its oxide (Zheng et al., IEEE Transactions on Electron Devices, 2022).", "limits": "There is no silicon channel, gate metal or fixed charge, and the layer was put at the interface by hand. The potentials have no explicit long-range electrostatics. PET-MAD's energies favour large dipoles more than r²SCAN's do, so it probably exaggerates differences between layers. The slab's free faces can set its gap. The melt's height is fixed by an assumed volume for each oxide, which the added thickness mostly repeats.", "note": "This is one small glass. Its step scatters from glass to glass by 0.6 to 1.2 V, depending on the layer, so only the mean of many is a prediction. A state's shares are as the DFT code divides it among the atoms, and another division would give other shares.", "zero_of_the_shifts": "The blank only adds HfO₂ to HfO₂, which should shift nothing, yet its vacuum step lies 0.26 ± 0.05 V from that of the stack with no layer, for an unknown cause. So the zero of these shifts is unsure by about that much, and those from the blank were mostly more negative than the measured ones.", "threshold_shift_of_all_cells_V": {"mean": -0.486, "standard_error": 0.073, "cells": 128, "mean_from_the_stack_with_no_layer": -0.221}, "r2SCAN": {"vacuum_step_hafnia_less_silica_eV": -2.188, "slab_gap_eV": 3.815, "highest_filled_state_shares": {"O": 0.94, "Si": 0.02, "Hf": 0.0, "La": 0.03, "Al": 0.0}, "lowest_empty_state_shares": {"O": 0.39, "Si": 0.0, "Hf": 0.61, "La": 0.0, "Al": 0.0}, "threshold_shift_V": 0.244, "largest_force_left_eV_per_angstrom": 0.068, "dopants": {"Al": {"effective_coordination_number": 3.96, "oxygen_bond_angstrom": 1.765, "share_of_its_oxygens_on_Si": 0.14, "share_of_its_oxygens_on_Hf": 0.57}, "La": {"effective_coordination_number": 5.09, "oxygen_bond_angstrom": 2.425, "share_of_its_oxygens_on_Si": 0.62, "share_of_its_oxygens_on_Hf": 0.29}}, "Si_O_Si_bridges": 41, "oxygens_on_one_Si": 14, "O_O_bonds": 0}, "structure_from_the_learned_potentials": {"cell_angstrom": [10.5, 10.5, 29.0], "elements": "O O O O O Si Si O Si Si Si Si O O O O O O Si O O O Si O Si Si O Si Si O O O O O O Si O O O O Si O O O O Si Si Si O O O Si Si Si O O O O O O O Si O O O Si O O Si Si O O Hf Hf O Hf Hf O Hf O O O O O Hf O O O O Hf O O Hf Hf Hf Hf Hf O Hf O O Hf Hf O O O O O O O O Hf O O Hf O Hf O O O O O Hf O O Hf O O O O O Hf O O O O Hf O Hf O O O Hf O O O O La La O La O O Al O La O O La O O O La Al", "tags": "11100010101011010011110001001100010111001110101101010011110111000111000021212112221112111112212111112221211122222222222121111112212221112112122211111111111111111111", "positions_angstrom": [[5.554, 2.69, 9.766], [1.172, 7.881, 9.562], [8.616, 1.206, 14.506], [3.056, 2.138, 5.202], [9.836, 2.84, 7.495], [6.588, 8.017, 8.452], [9.786, 5.783, 12.338], [6.633, 6.939, 7.248], [2.713, 8.245, 9.214], [5.746, 5.693, 6.76], [1.878, 4.452, 11.767], [9.728, 3.36, 5.941], [9.095, 9.944, 10.48], [3.809, 9.579, 12.974], [7.892, 8.933, 8.297], [2.33, 0.435, 11.33], [4.562, 0.267, 6.37], [6.863, 2.815, 7.435], [6.288, 6.959, 11.534], [0.198, 1.477, 12.343], [6.933, 1.595, 11.768], [7.44, 7.637, 12.444], [1.737, 2.535, 6.036], [1.404, 1.349, 7.112], [3.181, 6.99, 6.615], [0.712, 6.355, 9.848], [0.522, 5.616, 8.444], [4.098, 9.515, 7.236], [0.834, 7.976, 13.977], [3.431, 8.576, 10.625], [2.936, 9.624, 8.388], [5.341, 8.984, 8.125], [10.031, 4.957, 6.066], [0.648, 7.992, 15.568], [1.696, 6.51, 6.214], [1.172, 1.602, 11.078], [1.929, 5.633, 10.67], [5.705, 5.861, 16.285], [3.284, 7.019, 8.25], [5.412, 4.876, 8.121], [3.662, 10.002, 11.358], [0.546, 1.578, 9.605], [0.427, 4.602, 12.51], [1.871, 3.975, 6.804], [9.881, 6.273, 10.785], [6.883, 3.196, 5.84], [4.322, 6.767, 16.301], [3.026, 3.518, 14.19], [3.531, 8.483, 6.114], [3.841, 2.166, 13.696], [0.426, 2.668, 5.08], [3.886, 7.969, 13.462], [5.512, 3.273, 8.235], [0.095, 1.511, 8.068], [6.342, 7.517, 9.98], [6.244, 5.362, 11.451], [3.988, 4.195, 15.241], [10.184, 6.994, 13.361], [6.562, 4.777, 5.711], [4.917, 0.286, 10.758], [7.109, 0.662, 9.249], [8.445, 10.229, 9.063], [9.449, 0.382, 7.97], [4.343, 6.039, 6.035], [8.344, 2.953, 5.233], [6.177, 1.271, 10.392], [3.049, 4.55, 12.873], [4.88, 7.259, 12.434], [0.892, 5.282, 6.906], [4.426, 1.811, 5.993], [4.299, 2.592, 7.416], [5.72, 2.302, 5.145], [7.581, 1.866, 23.49], [0.729, 3.018, 19.78], [2.328, 0.722, 23.909], [0.611, 7.944, 19.799], [4.08, 1.872, 23.489], [8.037, 1.48, 18.905], [9.328, 0.059, 18.585], [2.325, 5.976, 23.917], [0.578, 3.126, 21.911], [9.328, 8.416, 23.858], [5.824, 9.561, 20.262], [0.668, 9.286, 18.283], [4.077, 3.006, 19.71], [5.833, 0.722, 23.912], [1.88, 0.088, 16.416], [4.588, 7.293, 17.868], [2.368, 9.537, 20.199], [7.428, 3.094, 19.826], [7.774, 9.046, 14.819], [0.576, 5.651, 22.102], [4.076, 7.126, 23.487], [2.42, 0.373, 18.478], [9.329, 9.783, 22.38], [5.89, 5.703, 18.496], [7.637, 8.035, 19.813], [5.806, 4.368, 20.254], [9.338, 5.451, 18.11], [7.665, 6.69, 18.177], [9.326, 5.974, 23.92], [0.578, 1.869, 23.49], [5.83, 9.787, 22.384], [5.766, 1.833, 19.892], [5.828, 5.978, 23.916], [9.134, 5.242, 16.166], [5.832, 7.021, 20.036], [2.445, 1.81, 19.956], [7.581, 0.401, 22.092], [5.828, 3.164, 23.864], [9.329, 3.16, 23.872], [2.327, 9.79, 22.381], [2.325, 8.417, 23.853], [0.577, 8.377, 21.9], [7.579, 7.123, 23.489], [0.577, 0.404, 22.094], [9.328, 4.533, 22.397], [7.588, 3.124, 21.911], [5.824, 8.418, 23.859], [0.471, 6.64, 18.143], [4.079, 8.378, 21.901], [0.695, 4.137, 18.102], [2.213, 5.525, 18.236], [2.315, 4.326, 20.184], [0.496, 9.468, 13.465], [5.898, 0.316, 18.516], [6.996, 3.601, 14.598], [7.583, 8.373, 21.902], [4.077, 5.65, 22.104], [2.477, 6.989, 19.667], [4.082, 0.404, 22.096], [5.828, 4.538, 22.394], [2.33, 3.163, 23.864], [4.447, 7.793, 15.004], [9.323, 4.014, 20.037], [7.241, 4.116, 18.092], [0.576, 7.125, 23.486], [9.356, 6.912, 20.011], [4.141, 8.287, 19.745], [9.327, 0.717, 23.91], [9.392, 9.467, 20.269], [7.58, 5.65, 22.103], [2.325, 4.536, 22.393], [4.08, 3.126, 21.907], [2.323, 7.5, 13.486], [1.536, 3.022, 14.604], [8.53, 5.078, 13.024], [7.66, 6.802, 14.763], [9.417, 3.365, 14.517], [0.38, 1.356, 18.718], [1.974, 0.73, 14.074], [4.139, 4.483, 18.262], [9.493, 10.257, 16.59], [0.561, 9.412, 16.519], [2.82, 6.215, 16.471], [5.894, 3.567, 12.624], [4.086, 1.709, 18.01], [2.009, 3.002, 11.098], [5.626, 3.104, 16.286], [7.533, 9.441, 18.371], [4.139, 9.741, 18.323], [6.58, 0.765, 16.62], [8.734, 10.132, 12.652], [7.948, 0.059, 15.682]]}, "structure_after_r2SCAN": {"cell_angstrom": [10.5, 10.5, 29.0], "elements": "O O O O O Si Si O Si Si Si Si O O O O O O Si O O O Si O Si Si O Si Si O O O O O O Si O O O O Si O O O O Si Si Si O O O Si Si Si O O O O O O O Si O O O Si O O Si Si O O Hf Hf O Hf Hf O Hf O O O O O Hf O O O O Hf O O Hf Hf Hf Hf Hf O Hf O O Hf Hf O O O O O O O O Hf O O Hf O Hf O O O O O Hf O O Hf O O O O O Hf O O O O Hf O Hf O O O Hf O O O O La La O La O O Al O La O O La O O O La Al", "tags": "11100010101011010011110001001100010111001110101101010011110111000111000021212112221112111112212111112221211122222222222121111112212221112112122211111111111111111111", "positions_angstrom": [[5.59, 2.707, 9.774], [1.171, 7.931, 9.516], [8.915, 1.33, 14.442], [3.056, 2.138, 5.202], [9.836, 2.84, 7.495], [6.588, 8.017, 8.452], [9.991, 5.902, 12.346], [6.633, 6.939, 7.248], [2.727, 8.251, 9.208], [5.746, 5.693, 6.76], [2.046, 4.544, 11.692], [9.728, 3.36, 5.941], [9.134, 9.952, 10.452], [3.964, 9.663, 12.91], [7.892, 8.933, 8.297], [2.452, 0.53, 11.275], [4.562, 0.267, 6.37], [6.863, 2.815, 7.435], [6.458, 7.032, 11.536], [0.368, 1.618, 12.327], [7.019, 1.575, 11.723], [7.59, 7.768, 12.432], [1.737, 2.535, 6.036], [1.404, 1.349, 7.112], [3.181, 6.99, 6.615], [0.765, 6.397, 9.81], [0.522, 5.616, 8.444], [4.098, 9.515, 7.236], [1.081, 8.105, 13.944], [3.435, 8.588, 10.624], [2.936, 9.624, 8.388], [5.341, 8.984, 8.125], [10.031, 4.957, 6.066], [0.917, 8.147, 15.539], [1.696, 6.51, 6.214], [1.294, 1.7, 11.022], [2.036, 5.726, 10.596], [6.028, 6.045, 16.214], [3.284, 7.019, 8.25], [5.412, 4.876, 8.121], [3.733, 10.031, 11.293], [0.574, 1.617, 9.598], [0.63, 4.72, 12.501], [1.871, 3.975, 6.804], [9.967, 6.32, 10.783], [6.883, 3.196, 5.84], [4.65, 6.963, 16.242], [3.273, 3.673, 14.113], [3.531, 8.483, 6.114], [4.074, 2.313, 13.622], [0.426, 2.668, 5.08], [4.09, 8.07, 13.422], [5.512, 3.273, 8.235], [0.095, 1.511, 8.068], [6.388, 7.556, 9.986], [6.509, 5.439, 11.475], [4.256, 4.38, 15.126], [10.416, 7.149, 13.313], [6.562, 4.777, 5.711], [4.996, 0.263, 10.664], [7.152, 0.694, 9.2], [8.454, 10.223, 9.048], [9.449, 0.382, 7.97], [4.343, 6.039, 6.035], [8.344, 2.953, 5.233], [6.235, 1.276, 10.356], [3.254, 4.647, 12.755], [5.041, 7.32, 12.395], [0.892, 5.282, 6.906], [4.426, 1.811, 5.993], [4.299, 2.592, 7.416], [5.72, 2.302, 5.145], [7.99, 2.102, 23.415], [1.124, 3.225, 19.708], [2.737, 0.958, 23.834], [0.985, 8.155, 19.741], [4.489, 2.108, 23.415], [8.432, 1.685, 18.856], [9.716, 0.27, 18.512], [2.734, 6.212, 23.842], [0.986, 3.362, 21.836], [9.737, 8.651, 23.784], [6.227, 9.786, 20.193], [1.036, 9.48, 18.22], [4.465, 3.225, 19.643], [6.241, 0.958, 23.838], [2.23, 0.259, 16.349], [4.958, 7.503, 17.798], [2.764, 9.774, 20.126], [7.821, 3.31, 19.744], [8.083, 9.194, 14.823], [0.984, 5.887, 22.028], [4.484, 7.362, 23.412], [2.802, 0.59, 18.399], [9.737, 10.019, 22.306], [6.276, 5.92, 18.429], [8.028, 8.246, 19.745], [6.21, 4.602, 20.19], [9.72, 5.62, 18.033], [8.063, 6.882, 18.12], [9.734, 6.21, 23.845], [0.986, 2.104, 23.415], [6.238, 10.023, 22.309], [6.156, 2.066, 19.814], [6.236, 6.214, 23.842], [9.486, 5.362, 16.126], [6.215, 7.248, 19.962], [2.835, 2.035, 19.885], [7.989, 0.636, 22.017], [6.236, 3.4, 23.789], [9.738, 3.396, 23.798], [2.736, 10.025, 22.306], [2.733, 8.653, 23.778], [0.986, 8.613, 21.825], [7.987, 7.359, 23.414], [0.986, 0.64, 22.02], [9.736, 4.769, 22.323], [7.996, 3.359, 21.836], [6.233, 8.654, 23.784], [0.837, 6.83, 18.117], [4.487, 8.614, 21.826], [1.107, 4.324, 18.036], [2.586, 5.738, 18.201], [2.705, 4.549, 20.126], [0.772, 9.587, 13.405], [6.292, 0.53, 18.458], [7.236, 3.65, 14.524], [7.991, 8.608, 21.828], [4.486, 5.886, 22.029], [2.869, 7.224, 19.608], [4.49, 0.64, 22.022], [6.237, 4.774, 22.32], [2.738, 3.399, 23.79], [4.728, 7.976, 14.943], [9.718, 4.233, 19.956], [7.598, 4.309, 18.018], [0.985, 7.361, 23.412], [9.736, 7.142, 19.993], [4.528, 8.511, 19.667], [9.735, 0.953, 23.836], [9.792, 9.695, 20.205], [7.989, 5.886, 22.028], [2.734, 4.772, 22.318], [4.488, 3.362, 21.833], [2.551, 7.554, 13.489], [1.793, 3.173, 14.554], [8.757, 5.238, 13.092], [7.932, 6.95, 14.734], [9.694, 3.471, 14.446], [0.765, 1.56, 18.667], [2.205, 0.885, 13.994], [4.521, 4.7, 18.208], [9.86, 10.466, 16.526], [0.91, 9.584, 16.463], [3.157, 6.411, 16.43], [6.094, 3.601, 12.558], [4.454, 1.927, 17.95], [2.13, 3.101, 10.997], [5.899, 3.3, 16.227], [7.927, 9.637, 18.295], [4.532, 9.956, 18.25], [6.949, 0.966, 16.582], [8.933, 10.222, 12.622], [8.285, 0.217, 15.649]]}, "run_times": ["melt and quench of 2 cells with the learned potential PET-MAD, 64 runs (164 atoms): 2,437 to 4,564 s each on 4 vCPUs (AMD EPYC, Intel Xeon).", "r²SCAN relaxation, 128 runs (164 atoms): 139 to 1,220 s each on 16 vCPUs (AMD EPYC, Intel Xeon).", "HSE06 single point, 4 runs (164 atoms): 522 to 1,167 s each on 16 vCPUs (AMD EPYC, Intel Xeon)."]}